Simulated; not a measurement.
{"formula": "Zn4Ga9Al11", "space_group": "Cmmm", "property": "relaxed structure and formation energy", "method": {"name": "r²SCAN", "program": "dft", "known_error": "On alloys and other crystals with few anions or none in our tests, it missed measured formation enthalpies by 0.05 eV per atom and volumes by 1.5% on average. Its competing phases and elements may have used any of our builds. Put on one zero, their energies agreed within 0.13 meV per atom in nine of ten, but about one magnetic run in fifty ended in another state."}, "notes": ["A learned potential took the relaxation's first steps, and DFT finished it. No distortion of lower symmetry was looked for, except any that an order of spins or orbitals brings, so the crystal may be unstable against one.", "The hull is built from a list of measured and predicted phases of these elements, in the same method. Most of those were relaxed by a learned potential and then loosely by DFT, which in a few left the potential's cell as it was.", "The states at the Fermi level are averaged over about 0.1 eV.", "A label such as Ga1 counts that element's sites, in the structure's order.", "The formation energy is relative to hcp Zn, α-Ga and fcc Al.", "Our list of phases has no other structure of this formula, so none was compared."], "structure": {"cell": {"a": 12.621, "b": 16.572, "c": 3.825}, "sites": [["Zn", "8p", 0.1731, 0.0786, 0], ["Ga", "2a", 0, 0, 0], ["Ga", "8p", 0.1071, 0.4028, 0], ["Ga", "8p", 0.1184, 0.2277, 0], ["Al", "2c", 0.5, 0, 0.5], ["Al", "4h", 0.2857, 0, 0.5], ["Al", "4j", 0, 0.1277, 0.5], ["Al", "4j", 0, 0.3062, 0.5], ["Al", "8q", 0.2328, 0.3291, 0.5]], "relaxed_in": "r²SCAN", "before_relaxation": {"source": "a calculated one from the Alexandria database", "space_group": "Cmmm", "cell": {"a": 12.377, "b": 16.992, "c": 3.993}, "sites": [["Zn", "8p", 0.1734, 0.0806, 0], ["Ga", "2a", 0, 0, 0], ["Ga", "8p", 0.1083, 0.4036, 0], ["Ga", "8p", 0.1174, 0.2306, 0], ["Al", "2c", 0.5, 0, 0.5], ["Al", "4h", 0.28, 0, 0.5], ["Al", "4j", 0, 0.1262, 0.5], ["Al", "4j", 0, 0.3094, 0.5], ["Al", "8q", 0.2368, 0.3293, 0.5]]}}, "values": {"formation_energy_eV_per_atom": 0.112, "energy_above_hull_meV_per_atom": 112, "cohesive_energy_eV_per_atom": 2.84, "band_gap_eV": 0.0, "states_at_fermi_level_per_eV_per_atom": 0.33, "unenhanced_sommerfeld_coefficient_mJ_per_K2_per_mol_of_atoms": 0.78, "density_g_per_cm3": 4.92, "volume_Å3_per_atom": 16.67, "magnetic_order": "none", "dimensions_of_bonding": 3, "is_polar": false, "nearest_neighbours_Å": {"Zn–Ga": 2.54, "Al–Al": 2.66, "Ga–Ga": 2.7, "Ga–Al": 2.75}, "neighbours": {"Zn": "3 Ga (1 at 2.54, 1 at 2.57 and 1 at 2.79 Å), 1 Zn at 2.60 Å and 6 Al (4 at 2.72 and 2 at 3.02 Å)", "Ga1": "4 Zn at 2.54 Å and 4 Al at 2.85 Å", "Ga2": "3 Ga (1 at 2.70, 1 at 2.91 and 1 at 3.22 Å), 8 Al (2 at 2.77 and 6 at 2.84 Å) and 1 Zn at 2.79 Å [cuboctahedron]", "Ga3": "1 Zn at 2.57 Å, 8 Al at 2.75 to 2.94 Å and 2 Ga at 2.91 and 2.99 Å", "Al1": "4 Al (2 at 2.70 and 2 at 3.21 Å) and 8 Ga at 2.84 Å [cuboctahedron]", "Al2": "3 Al (1 at 2.70 and 2 at 2.84 Å), 4 Zn at 2.72 Å and 4 Ga at 2.84 Å", "Al3": "6 Ga (2 at 2.85 and 4 at 2.94 Å), 1 Al at 2.96 Å and 4 Zn at 3.02 Å", "Al4": "8 Ga (4 at 2.75 and 4 at 2.84 Å) and 4 Al (3 at 2.96 and 1 at 3.21 Å) [cuboctahedron]", "Al5": "3 Al (1 at 2.66, 1 at 2.84 and 1 at 2.96 Å), 2 Zn at 2.72 Å and 6 Ga (2 at 2.77, 2 at 2.84 and 2 at 2.93 Å)"}, "lowest_mixture_of_other_formulas": [{"formula": "Al", "share_of_atoms": 0.458}, {"formula": "Ga", "share_of_atoms": 0.375}, {"formula": "Zn", "share_of_atoms": 0.167}], "energy_above_that_mixture_meV_per_atom": 112}, "notes_on_the_results": {"notes": ["No moments survive from a start with parallel spins."]}, "run_times": {"relaxation_and_ground_state": ["The learned potential PET-MAD, first guess at the structure, which DFT may not use (24 atoms): 18 s on 4 vCPUs (AMD EPYC).", "r²SCAN single point, 2 runs (24 atoms): 25 s (90 k-points, light settings) and 36 s (24 k-points, spin-polarised) on 4 vCPUs (Intel Xeon).", "r²SCAN single point, 2 runs (24 atoms): 19 s (90 k-points, spin-polarised, light settings) and 21 s (210 k-points) on 16 vCPUs (Intel Xeon).", "r²SCAN relaxation, 2 runs (24 atoms, 5 steps): 22 s (90 k-points) and 26 s (210 k-points) on 16 vCPUs.", "r²SCAN single point with band energies (24 atoms, 120 k-points, bands at 118 k-points): 31 s on 16 vCPUs (Intel Xeon).", "Together these used 37 vCPU-minutes."]}}